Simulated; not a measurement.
{"formula": "Ca3Au7Sn2Ge2", "space_group": "Imm2", "property": "electric field gradients and quadrupole couplings", "method": {"name": "r²SCAN", "program": "dft", "known_error": "These runs use's own PAW data, which differ from the ground state's."}, "notes": ["The gradients are for atoms at rest. Vzz is the tensor's principal value of largest size. A coupling is the size of eQVzz/h, for the isotope's tabulated quadrupole moment Q (Stone, IAEA, INDC(NDS)-0833, 2021). A site's number counts its element's sites in the structure's order.", "Spin–orbit coupling is left out, which can move the gradients at and beside Au and Sn. In our tests it moved some heavy elements' by next to nothing, and Bi's in Bi₂Se₃ by over half."], "caution": "Some of these results are doubtful; see the notes after them.", "structure": {"cell": {"a": 4.474, "b": 13.111, "c": 10.081}, "sites": [["Ca", "2a", 0, 0, 0], ["Ca", "4d", 0, 0.3071, 0.031], ["Au", "2a", 0, 0, 0.5315], ["Au", "2b", 0, 0.5, 0.2138], ["Au", "2b", 0, 0.5, 0.8439], ["Au", "4d", 0, 0.1376, 0.7604], ["Au", "4d", 0, 0.3492, 0.6271], ["Sn", "4d", 0, 0.1303, 0.292], ["Ge", "4d", 0, 0.3287, 0.3785]], "relaxed_in": "r²SCAN", "starting_structure": "a calculated one, made by putting other elements into a structure from the Materials Project or the Crystallography Open Database and relaxing it with the learned potential PET-OMat"}, "values": {"sites": {"Ca1": {"Vzz_1e21_V_per_m2": 1.39, "asymmetry": 0.49, "isotope": "43Ca", "quadrupole_coupling_size_MHz": 1.37, "highest_NQR_line_MHz": 0.286}, "Ca2": {"Vzz_1e21_V_per_m2": -1.23, "asymmetry": 0.85, "isotope": "43Ca", "quadrupole_coupling_size_MHz": 1.21, "highest_NQR_line_MHz": 0.239}, "Au1": {"Vzz_1e21_V_per_m2": 14.9, "asymmetry": 0.14, "Vzz_axis": "along b", "isotope": "197Au", "quadrupole_coupling_size_MHz": 197, "highest_NQR_line_MHz": 98.8}, "Au2": {"Vzz_1e21_V_per_m2": -11.3, "asymmetry": 0.87, "Vzz_axis": "along a", "isotope": "197Au", "quadrupole_coupling_size_MHz": 150, "highest_NQR_line_MHz": 83.8}, "Au3": {"Vzz_1e21_V_per_m2": -2.66, "asymmetry": 0.35, "Vzz_axis": "along a", "isotope": "197Au", "quadrupole_coupling_size_MHz": 35.1, "highest_NQR_line_MHz": 17.9}, "Au4": {"Vzz_1e21_V_per_m2": 27.8, "asymmetry": 0.39, "Vzz_axis": "at 79° to its shortest bond (to Ge)", "isotope": "197Au", "quadrupole_coupling_size_MHz": 368, "highest_NQR_line_MHz": 189}, "Au5": {"Vzz_1e21_V_per_m2": 27.4, "asymmetry": 0.32, "Vzz_axis": "at 79° to its shortest bond (to Ge)", "isotope": "197Au", "quadrupole_coupling_size_MHz": 363, "highest_NQR_line_MHz": 185}, "Sn": {"Vzz_1e21_V_per_m2": 10.9, "asymmetry": 0.7}, "Ge": {"Vzz_1e21_V_per_m2": -3.68, "asymmetry": 0.86, "isotope": "73Ge", "quadrupole_coupling_size_MHz": 17.4, "highest_NQR_line_MHz": 2.72}}}, "ground_state": {"method": "r²SCAN", "program": "dft", "energy_above_hull_meV_per_atom": 11, "magnetic_order": "none"}, "notes_on_the_results": {"notes": ["By Löwdin's projections in the DFT code, Au1's d orbitals hold 9.71 electrons, and dxy + dx²−y² − (dxz + dyz)/2 − dz² is 0.00, with z along the axis of Vzz; Au4's d orbitals hold 9.66 electrons, and dxy + dx²−y² − (dxz + dyz)/2 − dz² is −0.05, with z along the axis of Vzz; Au5's d orbitals hold 9.66 electrons, and dxy + dx²−y² − (dxz + dyz)/2 − dz² is −0.06, with z along the axis of Vzz. These counts move charge from anions to cations, so they compare only between sites with like neighbours, and to about 0.03 electron. A positive imbalance makes Vzz more positive, but uneven p orbitals, which aren't counted, often outweigh it.", "The gradient at Au1, Au2, Au3, Au4 and Au5 is less sure than the known error says. Those of linear gold(I) were 11 to 38% too small, and those of square-planar gold(III) up to 1.9 mm/s off, most of all where the measured one is near zero.", "At Ca1, Ca2, Sn and Ge, a coarser mesh of k-points may change the gradient by up to a quarter, or by 0.04 × 10²¹ V/m² where it is small.", "Where the asymmetry is near 1, Vzz's sign and axis say little."]}, "run_times": {"this_property": ["r²SCAN single point with electric field gradients (14 atoms, 675 k-points): 1.9 min on 4 vCPUs (Intel Xeon).", "r²SCAN single point with electric field gradients on a coarser k-mesh as a check (14 atoms, 288 k-points): 1.7 min on 4 vCPUs (Intel Xeon).", "r²SCAN single point (14 atoms, 288 k-points): 32 s on 16 vCPUs (AMD EPYC).", "Together these used 23 vCPU-minutes."]}}